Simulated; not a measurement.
{"formula": "Sc3Ni2Rh", "space_group": "P4/mmm", "property": "electric field gradients and quadrupole couplings", "method": {"name": "r²SCAN", "program": "our DFT code", "known_error": "In our tests on 74 crystals, 83 quadrupole couplings of various elements lay typically 10% from the measured ones, and within 25% four times in five, though small ones can be far off."}, "notes": ["The gradients are for atoms at rest. Vzz is the tensor's principal value of largest size. A coupling is the size of eQVzz/h, for the isotope's tabulated quadrupole moment Q (Stone, IAEA, INDC(NDS)-0833, 2021). A site's number counts its element's sites in the structure's order.", "The gradient at Ni is less sure than the known error says. In our repeats of gradients over 0.3 × 10²¹ V/m² that passed our other checks, our DFT code's and VASP's sizes differed by over a quarter at 17 of 48 sites of Ni and 12 of 44 of Ir, against 4% of all others."], "caution": "Some of these results are doubtful; see the notes after them.", "structure": {"cell": {"a": 3.162, "c": 9.554}, "sites": [["Sc", "1a", 0, 0, 0], ["Sc", "2g", 0, 0, 0.3286], ["Ni", "2h", 0.5, 0.5, 0.1639], ["Rh", "1d", 0.5, 0.5, 0.5]], "relaxed_in": "r²SCAN", "starting_structure": "a calculated one from the Open Quantum Materials Database"}, "values": {"sites": {"Sc1": {"Vzz_1e21_V_per_m2": 0.22, "asymmetry": 0.0, "Vzz_axis": "along c", "isotope": "45Sc", "quadrupole_coupling_size_MHz": 1.18, "highest_NQR_line_MHz": 0.254}, "Sc2": {"Vzz_1e21_V_per_m2": -0.38, "asymmetry": 0.0, "Vzz_axis": "along c", "isotope": "45Sc", "quadrupole_coupling_size_MHz": 2.04, "highest_NQR_line_MHz": 0.438}, "Ni": {"Vzz_1e21_V_per_m2": 0.2, "asymmetry": 0.0, "isotope": "61Ni", "quadrupole_coupling_size_MHz": 0.777, "highest_NQR_line_MHz": 0.389}, "Rh": {"Vzz_1e21_V_per_m2": 2.35, "asymmetry": 0.0}}}, "ground_state": {"method": "r²SCAN", "program": "our DFT code", "energy_above_hull_meV_per_atom": 6, "magnetic_order": "none"}, "notes_on_the_results": {"notes": ["At Sc2, a coarser mesh of k-points changes the gradient by 5%.", "At Ni and Rh, a coarser mesh of k-points may change the gradient by up to a quarter, or by 0.04 × 10²¹ V/m² where it is small."]}, "run_times": {"this_property": ["Our DFT code, r²SCAN single point with electric field gradients (6 atoms, 3,888 k-points): 12 s on 16 vCPUs (AMD EPYC).", "Our DFT code, r²SCAN single point with electric field gradients (6 atoms, 1,960 k-points): 18 s on 4 vCPUs (AMD EPYC).", "Together these used 4.4 vCPU-minutes."]}}